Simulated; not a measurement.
{"formula": "ZnGa12Al6", "space_group": "R-3", "property": "plasma frequency and Fermi velocity", "method": {"name": "r²SCAN", "program": "The DFT code and BoltzTraP2 26.3.1", "known_error": "In our tests on 28 metals, its plasma frequencies missed the measured ones by 13% in the median and were mostly too high, most of all in the magnets Fe and FeSn, at 1.7 and 2.6 times the measured."}, "notes": ["BoltzTraP2 interpolated the bands from 7346 irreducible k-points. The sums over the Fermi surface are at 300 K, without spin–orbit coupling. The plasma frequency is Drude's, unscreened. All electrons are taken to have one mean free path λ, which isn't calculated. Correlations that make electrons heavier are left out."], "values": {"plasma_frequency_eV": 6.24, "rms_fermi_velocity_1e5_m_per_s": 8.75, "resistivity_times_mean_free_path_1e-16_ohm_m2": 11.7, "lowest_plasma_frequency_eV": 6.06, "highest_plasma_frequency_eV": 6.58, "resistivity_times_mean_free_path_along_best_axis_1e-16_ohm_m2": 10.6, "resistivity_times_mean_free_path_along_worst_axis_1e-16_ohm_m2": 12.3}, "structure": {"cell": {"a": 10.725, "c": 10.578}, "sites": [["Zn", "3a", 0, 0, 0], ["Ga", "18f", 0.0481, 0.254, 0.9351], ["Ga", "18f", 0.0553, 0.2563, 0.4416], ["Al", "18f", 0.0347, 0.1688, 0.6968]], "relaxed_in": "r²SCAN", "starting_structure": "a calculated one from the Alexandria database"}, "ground_state": {"method": "r²SCAN", "program": "dft", "energy_above_hull_meV_per_atom": 95, "magnetic_order": "none"}, "notes_on_the_results": {"notes": ["The plasma frequency is 6.06 eV in the ab plane and 6.58 along c, with a root mean square of 6.24. On their own k-mesh, these sums have 0.36 states per eV and atom at the Fermi level.", "The resistivity times λ is 12.3 × 10⁻¹⁶ Ω m² in the ab plane and 10.6 along c, with a harmonic mean of 11.7."]}, "run_times": {"this_property": ["r²SCAN single point with band energies, 16 runs (19 atoms, 162 k-points): from 11 s (bands at 46 k-points) to 3.0 min (bands at 1,469 k-points) on 16 vCPUs, summing to 19 min.", "BoltzTraP2, band interpolation and Boltzmann transport, 5 runs (19 atoms): from 8 s (9 bands, 46 irreducible k-points) to 64 s (10 bands, 2,446 irreducible k-points) on 4 vCPUs (AMD EPYC), summing to 1.8 min.", "BoltzTraP2, band interpolation and Boltzmann transport (19 atoms, 10 bands, 7,346 irreducible k-points): 2.6 min on 32 vCPUs (AMD EPYC).", "Together these used 6.6 vCPU-hours."]}}